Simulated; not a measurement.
{"material": "CuZn(110) on TaB(111) (CrB structure)", "family": "metal films on borides", "design": {"metal": "CuZn(110)", "substrate": "TaB(111)"}, "interface": "CuZn(110) on TaB(111) (CrB structure)", "metal_structure": "caesium chloride", "model": "A clean film on a clean face, at 0 K. It is strained to a common cell with at least six of its atoms to a layer, and never to a smaller one or a multiple of that, even where the two lattices match, so it usually meets the face at many different sites. The work of adhesion is the work to part them, or twice the metal's surface energy if that is less. The contact angle follows from it by the Young–Dupré equation.", "method": "r²SCAN+rVV10 with PAW at 450 eV, in the DFT code. The learned potential PET-MAD searched for the face's reconstruction and the film's placing, and DFT relaxed the lowest that it found, with the ceramic's lower half held and the film's outer layers rigid. There is no dipole correction. Each material's crystal and surface energy, and an insulator's band edges, were calculated once beforehand, and aren't among this design's timed runs.", "check_against_measurements": {"summary": "The work of adhesion was compared with published wetting, mostly read at second hand (Samsonov 1973, Passerone 2006 and 2007, and others). Nearly all is of liquid drops, whose works were divided by 0.78, the median ratio of the liquids' measured tensions to the calculated surface energies. On 18 pairs, changes were 1.21 J/m² off, against 1.36 for predicting none. All 18 were calculated to wet fully, though 13 were measured at over 90°, perhaps on oxidised faces. Each value is then twice the metal's surface energy, whatever the substrate. With one disputed pair, Cu on TiB₂, the method is no better than predicting no change. The height is unchecked. Those pairs are all on TiB₂, ZrB₂ and HfB₂, so the other borides are unchecked, as are films of Sb, Bi and compounds.", "properties": {"work of adhesion": {"bar": "missed, with an error in a change of 1.21 J/m² where at most 0.45 was allowed, and 55% of signs right where 80% were needed", "least_change_taken_as_resolved": "1.3 J/m²"}}}, "known_limit": "The work to part is the strained film's, while the metal's surface energy is the unstrained one. The contact angle, the cap on the work of adhesion and any interface energy therefore mix the two, and may be biased where the strain changes the film's area by over 5%, as it does in this cell. The size of that bias wasn't calculated.", "warnings": ["The film is perfectly ordered, and none of its elements is let gather at a face. Its contact angle is only formal."], "caution": "Some of these results are doubtful; see the notes after them.", "work_of_adhesion_J_per_m2": 3.23, "work_to_part_J_per_m2": 3.37, "work_to_part_before_sides_relax_J_per_m2": 4.28, "work_to_part_by_PET_MAD_J_per_m2": 3.11, "given_back_as_sides_relax_J_per_m2": {"film": 0.75, "ceramic": 0.16}, "contact_angle_degrees": 0, "metal_surface_energy_J_per_m2": 1.61, "ceramic_surface_energy_mean_of_both_faces_J_per_m2": 3.65, "first_layer_above_highest_ceramic_atom_angstrom": 1.75, "first_layer_to_nearest_ceramic_atom": {"Cu–B": {"least_angstrom": 2.03, "mean_angstrom": 2.24, "film_atoms": 8, "film_atoms_near_the_least": 7, "near_means_within_angstrom": 0.35}, "Cu–Ta": {"least_angstrom": 2.52, "mean_angstrom": 2.68, "film_atoms": 8, "film_atoms_near_the_least": 8, "near_means_within_angstrom": 0.35}, "Zn–B": {"least_angstrom": 2.24, "mean_angstrom": 2.49, "film_atoms": 8, "film_atoms_near_the_least": 6, "near_means_within_angstrom": 0.35}, "Zn–Ta": {"least_angstrom": 2.63, "mean_angstrom": 2.74, "film_atoms": 8, "film_atoms_near_the_least": 8, "near_means_within_angstrom": 0.35}}, "in_the_top_angstrom_of_a_cell_of_the_bare_face": "2 B and 2 Ta", "area_angstrom2": 101.7, "film_principal_strains": [0.0687, -0.0039], "angle_as_laid_between_film_shortest_in_plane_bond_and_face_shortest_repeat_degrees": 18.6, "k_mesh": [4, 2, 1], "crystals": ["TaB is indexed in Cmcm, with a = 3.272 Å, b = 8.666 Å, c = 3.150 Å, as DFT relaxed it. It started from the Crystallography Open Database's entry 2310099, which PET-MAD relaxed first.", "CuZn is indexed in Pm-3m, with a = 2.906 Å, as DFT relaxed it. It started from the Crystallography Open Database's entry 9008814, which PET-MAD relaxed first."], "structure_relaxed_by_PET_MAD": {"cell_angstrom": [[-5.788, -4.393, 0.0], [5.796, -13.178, 0.0], [0.0, 0.0, 26.445]], "elements": ["B", "B", "B", "B", "B", "Ta", "Ta", "Ta", "Ta", "Ta", "Ta", "Ta", "Ta", "Ta", "Ta", "B", "B", "B", "B", "B", "B", "B", "B", "B", "B", "Ta", "Ta", "Ta", "Ta", "Ta", "Ta", "Ta", "Ta", "Ta", "Ta", "B", "B", "B", "B", "B", "B", "B", "B", "B", "B", "Ta", "Ta", "Ta", "Ta", "Ta", "Ta", "Ta", "Ta", "Ta", "Ta", "B", "B", "B", "B", "B", "B", "B", "B", "B", "B", "Ta", "Ta", "Ta", "Ta", "Ta", "Ta", "Ta", "Ta", "Ta", "Ta", "B", "B", "B", "B", "B", "Zn", "Zn", "Zn", "Zn", "Zn", "Zn", "Zn", "Zn", "Cu", "Cu", "Cu", "Cu", "Cu", "Cu", "Cu", "Cu", "Zn", "Zn", "Zn", "Zn", "Zn", "Zn", "Zn", "Zn", "Cu", "Cu", "Cu", "Cu", "Cu", "Cu", "Cu", "Cu", "Zn", "Zn", "Zn", "Zn", "Zn", "Zn", "Zn", "Zn", "Cu", "Cu", "Cu", "Cu", "Cu", "Cu", "Cu", "Cu", "Zn", "Zn", "Zn", "Zn", "Zn", "Zn", "Zn", "Zn", "Cu", "Cu", "Cu", "Cu", "Cu", "Cu", "Cu", "Cu"], "positions_angstrom": [[-2.249, -9.247, 5.5], [-1.093, -4.854, 5.5], [0.063, -0.462, 5.5], [1.227, -13.64, 5.5], [2.383, -9.247, 5.5], [1.18, -11.3, 5.654], [2.335, -6.908, 5.654], [-2.296, -6.908, 5.654], [-1.14, -2.515, 5.654], [0.024, -15.693, 5.654], [-1.118, -13.025, 6.122], [0.038, -8.632, 6.122], [1.194, -4.24, 6.122], [-3.438, -4.24, 6.122], [3.514, -13.025, 6.122], [-1.211, -10.647, 6.036], [-0.056, -6.254, 6.036], [-4.687, -6.254, 6.036], [2.265, -15.04, 6.036], [3.42, -10.647, 6.036], [-2.226, -11.541, 7.627], [-1.07, -7.149, 7.627], [0.086, -2.756, 7.627], [1.25, -15.934, 7.627], [2.406, -11.541, 7.627], [-2.33, -9.162, 7.821], [-1.175, -4.769, 7.821], [-0.019, -0.377, 7.821], [1.146, -13.555, 7.821], [2.301, -9.162, 7.821], [0.024, -10.916, 8.265], [1.18, -6.524, 8.265], [-3.451, -6.524, 8.265], [-2.296, -2.131, 8.265], [4.656, -10.916, 8.265], [-1.246, -12.93, 8.452], [-0.09, -8.538, 8.452], [1.066, -4.145, 8.452], [-3.566, -4.145, 8.452], [3.386, -12.93, 8.452], [-1.066, -9.42, 9.85], [0.092, -5.028, 9.846], [-4.544, -5.03, 9.865], [2.41, -13.81, 9.849], [3.568, -9.421, 9.85], [-2.33, -11.441, 10.019], [-1.174, -7.047, 10.021], [-0.018, -2.653, 10.02], [1.141, -15.834, 10.013], [2.304, -11.437, 10.025], [0.027, -13.183, 10.474], [1.18, -8.8, 10.46], [-3.448, -8.792, 10.466], [-2.294, -4.41, 10.461], [4.656, -13.187, 10.468], [-0.085, -10.803, 10.654], [1.081, -6.419, 10.646], [-3.561, -6.411, 10.664], [-2.405, -2.022, 10.644], [4.554, -10.808, 10.653], [-1.051, -11.685, 12.032], [0.103, -7.304, 12.027], [1.263, -2.909, 12.032], [-3.376, -2.911, 11.98], [3.585, -11.696, 12.055], [-1.19, -9.323, 12.241], [0.012, -4.948, 12.231], [-4.664, -4.942, 12.294], [2.302, -13.712, 12.234], [3.477, -9.336, 12.244], [1.177, -11.036, 12.636], [2.339, -6.712, 12.599], [-2.292, -6.66, 12.643], [-1.15, -2.328, 12.599], [0.041, -15.461, 12.615], [-0.015, -13.076, 12.832], [1.111, -8.689, 12.791], [-3.476, -8.708, 12.819], [-2.332, -4.329, 12.79], [4.612, -13.101, 12.818], [-3.154, -18.389, 14.974], [-3.481, -13.229, 14.712], [-1.016, -21.99, 14.732], [-0.544, -18.729, 14.893], [-6.657, -18.508, 14.862], [-0.204, -27.267, 14.848], [1.592, -22.956, 14.805], [-3.512, -22.865, 14.909], [-5.541, -20.891, 14.972], [-4.838, -16.74, 14.804], [-2.271, -25.806, 14.713], [-3.376, -20.527, 14.053], [-2.333, -16.078, 14.22], [-1.368, -11.714, 14.164], [0.012, -24.789, 14.177], [1.087, -20.523, 14.186], [-3.558, -20.365, 16.695], [-3.522, -15.92, 16.721], [-0.746, -24.768, 16.661], [-0.69, -20.34, 16.841], [-0.817, -15.771, 16.921], [-6.394, -15.962, 16.721], [2.164, -24.63, 16.724], [-3.562, -24.805, 16.721], [-4.982, -18.14, 16.879], [-4.905, -13.634, 16.932], [-2.116, -22.505, 16.928], [-1.946, -18.028, 16.959], [-2.222, -13.574, 16.89], [-2.077, -26.994, 16.862], [0.631, -22.469, 16.916], [0.778, -18.071, 16.924], [-3.564, -18.513, 18.889], [-3.567, -14.12, 18.889], [-0.668, -22.906, 18.889], [-0.67, -18.513, 18.889], [-6.459, -18.513, 18.889], [-0.666, -27.298, 18.889], [2.227, -22.906, 18.889], [-3.562, -22.906, 18.889], [-5.011, -20.709, 18.889], [-5.013, -16.317, 18.889], [-2.114, -25.102, 18.889], [-2.116, -20.709, 18.889], [-2.118, -16.317, 18.889], [-2.12, -11.924, 18.889], [0.781, -25.102, 18.889], [0.779, -20.709, 18.889], [-3.564, -20.709, 20.944], [-3.566, -16.317, 20.944], [-0.667, -25.102, 20.944], [-0.669, -20.709, 20.944], [-0.671, -16.317, 20.944], [-6.46, -16.317, 20.944], [2.228, -25.102, 20.944], [-3.561, -25.102, 20.944], [-5.012, -18.513, 20.944], [-5.014, -14.12, 20.944], [-2.115, -22.906, 20.944], [-2.117, -18.513, 20.944], [-2.119, -14.12, 20.944], [-2.113, -27.298, 20.944], [0.78, -22.906, 20.944], [0.778, -18.513, 20.944]]}, "structure_relaxed_by_DFT": {"cell_angstrom": [[-5.788, -4.393, 0.0], [5.796, -13.178, 0.0], [0.0, 0.0, 26.445]], "elements": ["B", "B", "B", "B", "B", "Ta", "Ta", "Ta", "Ta", "Ta", "Ta", "Ta", "Ta", "Ta", "Ta", "B", "B", "B", "B", "B", "B", "B", "B", "B", "B", "Ta", "Ta", "Ta", "Ta", "Ta", "Ta", "Ta", "Ta", "Ta", "Ta", "B", "B", "B", "B", "B", "B", "B", "B", "B", "B", "Ta", "Ta", "Ta", "Ta", "Ta", "Ta", "Ta", "Ta", "Ta", "Ta", "B", "B", "B", "B", "B", "B", "B", "B", "B", "B", "Ta", "Ta", "Ta", "Ta", "Ta", "Ta", "Ta", "Ta", "Ta", "Ta", "B", "B", "B", "B", "B", "Zn", "Zn", "Zn", "Zn", "Zn", "Zn", "Zn", "Zn", "Cu", "Cu", "Cu", "Cu", "Cu", "Cu", "Cu", "Cu", "Zn", "Zn", "Zn", "Zn", "Zn", "Zn", "Zn", "Zn", "Cu", "Cu", "Cu", "Cu", "Cu", "Cu", "Cu", "Cu", "Zn", "Zn", "Zn", "Zn", "Zn", "Zn", "Zn", "Zn", "Cu", "Cu", "Cu", "Cu", "Cu", "Cu", "Cu", "Cu", "Zn", "Zn", "Zn", "Zn", "Zn", "Zn", "Zn", "Zn", "Cu", "Cu", "Cu", "Cu", "Cu", "Cu", "Cu", "Cu"], "positions_angstrom": [[-2.249, -9.247, 5.5], [-1.093, -4.854, 5.5], [0.063, -0.462, 5.5], [1.227, -13.64, 5.5], [2.383, -9.247, 5.5], [1.18, -11.3, 5.654], [2.335, -6.908, 5.654], [-2.296, -6.908, 5.654], [-1.14, -2.515, 5.654], [0.024, -15.693, 5.654], [-1.118, -13.025, 6.122], [0.038, -8.632, 6.122], [1.194, -4.24, 6.122], [-3.438, -4.24, 6.122], [3.514, -13.025, 6.122], [-1.211, -10.647, 6.036], [-0.056, -6.254, 6.036], [-4.687, -6.254, 6.036], [2.265, -15.04, 6.036], [3.42, -10.647, 6.036], [-2.226, -11.541, 7.627], [-1.07, -7.149, 7.627], [0.086, -2.756, 7.627], [1.25, -15.934, 7.627], [2.406, -11.541, 7.627], [-2.33, -9.162, 7.821], [-1.175, -4.769, 7.821], [-0.019, -0.377, 7.821], [1.146, -13.555, 7.821], [2.301, -9.162, 7.821], [0.024, -10.916, 8.265], [1.18, -6.524, 8.265], [-3.451, -6.524, 8.265], [-2.296, -2.131, 8.265], [4.656, -10.916, 8.265], [-1.246, -12.93, 8.452], [-0.09, -8.538, 8.452], [1.066, -4.145, 8.452], [-3.566, -4.145, 8.452], [3.386, -12.93, 8.452], [-1.07, -9.42, 9.841], [0.089, -5.029, 9.839], [-4.55, -5.029, 9.857], [2.407, -13.808, 9.836], [3.565, -9.421, 9.846], [-2.342, -11.437, 10.02], [-1.187, -7.042, 10.024], [-0.03, -2.65, 10.02], [1.13, -15.83, 10.012], [2.292, -11.43, 10.028], [0.026, -13.173, 10.467], [1.174, -8.791, 10.451], [-3.452, -8.784, 10.461], [-2.301, -4.402, 10.453], [4.654, -13.177, 10.458], [-0.091, -10.795, 10.646], [1.075, -6.413, 10.634], [-3.567, -6.405, 10.656], [-2.412, -2.014, 10.63], [4.548, -10.799, 10.648], [-1.051, -11.679, 12.026], [0.103, -7.3, 12.02], [1.265, -2.904, 12.022], [-3.374, -2.902, 11.963], [3.591, -11.689, 12.052], [-1.192, -9.315, 12.212], [0.012, -4.937, 12.208], [-4.665, -4.933, 12.27], [2.308, -13.698, 12.197], [3.476, -9.323, 12.224], [1.172, -11.023, 12.63], [2.333, -6.697, 12.588], [-2.295, -6.654, 12.636], [-1.156, -2.303, 12.582], [0.043, -15.446, 12.61], [-0.023, -13.054, 12.836], [1.106, -8.676, 12.786], [-3.486, -8.689, 12.824], [-2.321, -4.32, 12.789], [4.607, -13.082, 12.812], [-3.194, -18.399, 14.923], [-3.505, -13.316, 14.676], [-1.041, -22.007, 14.689], [-0.547, -18.629, 14.824], [-6.699, -18.47, 14.807], [-0.238, -27.245, 14.808], [1.53, -22.881, 14.724], [-3.534, -22.821, 14.864], [-5.474, -20.815, 14.969], [-4.862, -16.731, 14.77], [-2.278, -25.802, 14.674], [-3.366, -20.526, 13.995], [-2.34, -16.074, 14.196], [-1.391, -11.702, 14.126], [0.008, -24.785, 14.129], [1.059, -20.478, 14.142], [-3.55, -20.375, 16.662], [-3.539, -15.955, 16.68], [-0.767, -24.812, 16.595], [-0.69, -20.358, 16.728], [-0.884, -15.783, 16.846], [-6.396, -15.97, 16.67], [2.111, -24.651, 16.585], [-3.58, -24.808, 16.645], [-5.024, -18.177, 16.812], [-4.92, -13.669, 16.879], [-2.126, -22.539, 16.868], [-1.966, -18.068, 16.894], [-2.237, -13.562, 16.833], [-2.118, -27.04, 16.791], [0.627, -22.499, 16.857], [0.758, -18.09, 16.868], [-3.576, -18.512, 18.808], [-3.578, -14.119, 18.808], [-0.679, -22.905, 18.808], [-0.681, -18.512, 18.808], [-6.471, -18.512, 18.808], [-0.677, -27.297, 18.808], [2.216, -22.905, 18.808], [-3.574, -22.905, 18.808], [-5.023, -20.708, 18.808], [-5.025, -16.316, 18.808], [-2.126, -25.101, 18.808], [-2.128, -20.708, 18.808], [-2.13, -16.316, 18.808], [-2.132, -11.923, 18.808], [0.769, -25.101, 18.808], [0.767, -20.708, 18.808], [-3.575, -20.708, 20.864], [-3.577, -16.316, 20.864], [-0.678, -25.101, 20.864], [-0.68, -20.708, 20.864], [-0.682, -16.316, 20.864], [-6.472, -16.316, 20.864], [2.217, -25.101, 20.864], [-3.573, -25.101, 20.864], [-5.024, -18.512, 20.864], [-5.026, -14.119, 20.864], [-2.127, -22.905, 20.864], [-2.129, -18.512, 20.864], [-2.131, -14.119, 20.864], [-2.125, -27.297, 20.864], [0.768, -22.905, 20.864], [0.766, -18.512, 20.864]]}, "work_of_adhesion_is_capped": "The calculated work to part is larger than the metal's own work of cohesion, so the work of adhesion is the latter. The work to part is the interface's, and a margin of under about 0.1 J/m² doesn't settle which would break first.", "notes_on_the_results": {"warnings": ["The first layer's atoms have moved sideways against one another by 0.6 Å in rms, so that layer has turned or rearranged under the rest of the film, and the results are for that structure. In PET-MAD this placing takes 3.11 J/m² to part, against a median of 3.09 for all 16."]}, "run_times": ["search of a film's placings with PET-MAD (144 atoms): 271 s on 16 vCPUs (AMD EPYC).", "r²SCAN+rVV10 relaxation of a slab, 5 runs (64 to 144 atoms): 55 to 1,296 s each on 16 vCPUs (AMD EPYC, Intel Xeon)."]}